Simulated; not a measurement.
{"formula": "MnCuAl", "space_group": "P4/nmm", "property": "Bader charges", "method": {"name": "r²SCAN, with Bader's analysis of the density", "program": "our DFT code", "known_error": "In our tests on over 100 crystals, our DFT code's and VASP's mean charges of an element differed by 0.01 e in the median, and by about 0.3 e at most, in perchlorates, where our DFT code's match a calculation with all the electrons."}, "notes": ["A Bader charge is not an oxidation state: in a salt it's usually smaller, and in an alloy it also counts how the atoms share the space.", "Our own script averages the atoms' charges, and gives any maximum of the density on a bond between two like atoms of a non-metal or metalloid to those atoms.", "Electrons between the atoms, as in an electride, count as an atom's unless the density has a maximum there.", "The remaining notes are on the crystal's structure and ground state.", "r²SCAN can give a metal moments that are too large, or that the real one lacks, and can choose the wrong order.", "r²SCAN's large moments on Mn made several metals' volumes over 5% too large in our tests."], "structure": {"origin_choice": 2, "cell": {"a": 2.927, "c": 9.182}, "sites": [["Mn", "2c", 0.25, 0.25, 0.0846], ["Cu", "2c", 0.25, 0.25, 0.4246], ["Al", "2c", 0.25, 0.25, 0.735]], "relaxed_in": "r²SCAN", "starting_structure": "a calculated one from the Alexandria database"}, "values": {"mean_charges_e": {"Mn": -0.21, "Cu": -0.74, "Al": 0.96}, "mean_basin_volumes_Å3": {"Mn": 14.5, "Cu": 14.7, "Al": 10.1}}, "ground_state": {"method": "r²SCAN", "program": "our DFT code", "energy_above_hull_meV_per_atom": 68, "magnetic_order": "antiferromagnetic"}, "run_times": {"this_property": ["Our DFT code, r²SCAN single point with Bader charges (12 atoms, 648 k-points, spin-polarised): 42 s on 16 vCPUs (AMD EPYC)."]}}